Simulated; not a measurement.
{"formula": "GdCu2Si2", "space_group": "I4/mmm", "property": "Mössbauer parameters", "of": {"nucleus": "155Gd"}, "method": {"name": "r²SCAN", "program": "dft", "known_error": "In our tests its isomer shifts missed 17 measured ones by 0.02 mm/s on average, of a range of 0.7."}, "notes": ["The parameters are for atoms at rest. Velocities are for the γ ray of 86.5 keV. The coupling is eQVzz, for the ground level's tabulated quadrupole moment Q of +1270 mb (Stone, IAEA, INDC(NDS)-0833, 2021).", "The isomer shift is against a source in SmPd₃, from the density at the nucleus by a straight line that is fitted to the measured shifts of 17 sites. Thirteen of those sites are in closely related silicides, and none is in an oxide. In our tests on three metals, Vzz was 0.4 to 1.6 times the measured one.", "Spin–orbit coupling is left out, which can move the gradients at and beside Gd. In our tests it moved some heavy elements' by next to nothing, and Bi's in Bi₂Se₃ by over half.", "The gradients are those of the magnetic state, whose order, uneven filling of the orbitals or slight distortion can give a site a gradient or an asymmetry that the structure's symmetry forbids.", "The remaining notes are on the crystal's structure and ground state.", "r²SCAN can choose the wrong magnetic order in a metal."], "structure": {"cell": {"a": 3.991, "c": 9.901}, "sites": [["Gd", "2a", 0, 0, 0], ["Cu", "4d", 0, 0.5, 0.25], ["Si", "4e", 0, 0, 0.3807]], "relaxed_in": "r²SCAN", "starting_structure": "a calculated one from the Materials Project"}, "values": {"sites": {"Gd": {"isomer_shift_mm_per_s": 0.59, "quadrupole_coupling_mm_per_s": 1.31, "Vzz_1e21_V_per_m2": 2.97, "asymmetry": 0.0, "Vzz_axis": "along c"}}}, "ground_state": {"method": "r²SCAN", "program": "dft", "energy_above_hull_meV_per_atom": 0, "magnetic_order": "antiferromagnetic"}, "notes_on_the_results": {"notes": ["No hyperfine field is given, since in our tests at Eu and Gd its contact part was 3 to 8 times the whole measured field."]}, "run_times": {"this_property": ["r²SCAN single point with electric field gradients, 2 runs (10 atoms, spin-polarised): 51 s (1,152 k-points) and 2.0 min (2,916 k-points) on 16 vCPUs (AMD EPYC)."]}}